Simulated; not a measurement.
{"fragment": "Cu(dmap)2", "formula": "CuC10H24N2O2", "covered_by": "Al*, 29 in the cell, or 15.9 a nm²", "abbreviations": {"dmap": "1-dimethylamino-2-propoxide, C5H12NO"}, "face": "θ-CuAl₂(001)", "about": "Part of a network of reactions for the thermal atomic layer deposition of CuAl2 on itself. The slab was cut from the crystal at rev-vdW-DF2's lattice (a = 6.044, c = 4.870 Å), and is 7.1 Å thick, with its lowest 55% of atoms held and Al outermost. In rev-vdW-DF2 it had the lowest surface energy of 29 endings of 9 low-index faces that aren't polar, each in its smallest cell, at chemical potentials midway between those of the film's equilibria with its two neighbouring solids. In rev-vdW-DF2's tests of this slab with Cl, CO and an adatom, a finer k-mesh than the energies' moved an energy of adsorption by up to 0.07 eV (5.8%), a wider cell (where the site was the same) by 0.02 eV (1.8%), and more held layers by 0.10 eV (8.0%), where the percentages are of those energies' mean size. The film is taken to be this form of the crystal, though it may grow in another, or be amorphous.", "method": "Plane-wave PAW DFT in our DFT code. rev-vdW-DF2 made the structures and vibrations, from starts that learned potentials proposed, and r²SCAN+rVV10, optB88-vdW and RPBE are single points on those structures. optB88-vdW is close kin to rev-vdW-DF2, so their agreement shows little. RPBE has no dispersion, so it binds large fragments too weakly, to the slab and to each other. A star marks what is adsorbed. Energies are electronic, with no zero-point energy unless they say so. PET-MAD ran with D3 dispersion. The slab is Al80Cu30, with its lowest 60 atoms held, in a cell of 1.83 nm² by 30 Å, with a dipole correction. Its k-mesh is 2×2 shifted for structures and 3×3 for energies, which are extrapolated from a Gaussian smearing of 0.2 eV. Each energy had a search for lower electronic states. rev-vdW-DF2's also tested for a magnet, and the other methods have spin only where it found one. In a bond or a structure the slab's atoms are marked (s) and the layer's (l), and z is from the slab's highest atom under the layer alone. Atoms count as bonded within 1.22 times the sum of their covalent radii plus 0.1 Å, and hollows of different stacking aren't told apart. Wavenumbers are with the slab held still, so by the reduced mass the stretch of a bond to one of its atoms is too low, by up to about half where that atom is much the lighter. The layer is held still too, so the stretch of a heavy atom's bond to one of its light atoms can be several times too low. The layer serves as the surface. Its atoms stay near their places in the lowest arrangement found in which all touch the slab, and none of the slab's moves by over about 1.8 Å. Each energy is taken against that layer alone. Whatever the equation names is added to the whole layer. Whether such a layer would form, or last at a process's temperature, isn't tested here.", "the_layer_alone_in_rev-vdW-DF2": {"copies_by_their_bonds": {"Al to 4 Al and 1 Cu": 9, "Al to 2 Al": 7, "Al to 1 Al": 7, "no bond to the slab": 3, "Al to 3 Al": 2, "Al to 3 Al and 1 Cu": 1}, "contacts_of_bonding_length_between_copies": {"Al–Al": 73}}, "known_errors": ["Against 9 binding energies of H, O and small molecules on Ru, Rh and Ir, derived from measurements, the mean absolute error was 0.33 eV (29% of the mean size) in rev-vdW-DF2, 0.49 (43%) in r²SCAN+rVV10, 0.33 (29%) in optB88-vdW and 0.29 (25%) in RPBE. In rev-vdW-DF2, all of them were too strong. RPBE's error is mostly that of NH₃ and two alkanes, which it binds too weakly or not at all. In rev-vdW-DF2, 7 differences between them of over 0.2 eV (0.61 on average) were 25% off, and 100% had the right sign. So rev-vdW-DF2 missed our pass mark (0.2 eV and 25%, with differences under 50% off and 85% right in sign). Trends between faces are barely tested. No measured case had a halogen, a precursor or a large ligand, or was on Mo or a compound.", "In all 26 whole reactions that were checked against tabulated enthalpies (of metal halides, carbonyls and RuO₄), all four methods put the way from the gaseous precursor to the film too far uphill, by a mean 1.6 to 1.9 eV a molecule (47% to 57% of the mean size). Their spread doesn't show this error, and how it's shared among the steps is unknown.", "That check is of clean faces. Among spectators only two values were checked, water's binding among O on Ru and CO's barrier to burning among O on Rh (with 0.44 of a layer, against the measured 0.5), and the mean absolute error was 0.18 eV (20% of the mean size) in rev-vdW-DF2, 0.33 (37%) in r²SCAN+rVV10, 0.18 (21%) in optB88-vdW and 0.27 (30%) in RPBE. These are too few for a pass.", "A lower arrangement may exist. A fragment that is no step's reactant has seldom had such a start.", "Of 161 random states and tops on covered faces, a search twice as long from another seed found one lower by over 0.1 eV for 29 (18%), by 1.12 eV at most, and only a higher one for 25. It found one for 1 of the 2 that had none.", "In 14 random cases with no spin in the narrower cells, VASP's r²SCAN+rVV10 gave the saddles' heights over their two ends within 0.008 eV of this program's on average (1.0% of their mean size), and 0.04 eV at worst."], "search": "The learned potential PET-MAD relaxed 112 starts, and then 96 changes to the lowest. The starts brought the free molecule down onto the layer, and as that could bond its centre to the surface, 72 more were docked. Another learned potential relaxed the lowest again, with more starts. DFT relaxed 4 of the proposed structures.", "reaction": "Cu(dmap)2(g) → Cu(dmap)2*", "its_energy_eV": {"covered": {"rev-vdW-DF2": -4.32, "r²SCAN+rVV10": -4.43, "optB88-vdW": -4.6, "RPBE": -2.62, "range": "1.98 eV, 50% of their mean size (0.28 eV without RPBE)", "signs": "agree"}, "clean": {"rev-vdW-DF2": -4.84, "r²SCAN+rVV10": -5.05, "optB88-vdW": -5.02, "RPBE": -2.65}}, "rise_from_the_clean_face_eV": {"rev-vdW-DF2": 0.52, "r²SCAN+rVV10": 0.62, "optB88-vdW": 0.41, "RPBE": 0.02, "range": "0.60 eV, 153% of their mean size (0.21 eV without RPBE)", "signs": "too near zero to tell"}, "in_rev-vdW-DF2": {"bonded": "Cu to 4 Al; O to 1 Al (×2)", "bonded_on_the_clean_face": "Cu to 4 Al and 1 Cu; O to 1 Al; N to 1 Al; O to 2 Al", "bonds_to_the_slab_Å": {"Cu1–Al(l)": [2.44, 2.45, 2.65, 2.86], "O8–Al(l)": [1.77], "O27–Al(l)": [1.77]}, "own_bonds_Å": {"C2–C6": 1.52, "Cu1–O8": 2.17, "C6–O8": 1.42, "C6–C9": 1.53, "Cu1–N12": 2.12, "C9–N12": 1.48, "N12–C13": 1.48, "N12–C17": 1.47, "C21–C25": 1.52, "Cu1–O27": 2.18, "C25–O27": 1.43, "C25–C28": 1.53, "C28–N31": 1.46, "N31–C32": 1.45, "N31–C36": 1.45}, "bader_charge_e": "not given, as its basins were doubtful", "work_function_eV": {"the_layer_alone": 4.29, "with_it": 3.44}, "structure_Å": "Cu1 0.00 0.00 4.19; C2 0.83 3.36 6.79; H3 0.35 3.64 7.74; H4 1.00 4.27 6.20; H5 1.79 2.88 6.99; C6 -0.05 2.40 6.00; H7 -1.00 2.91 5.74; O8 0.61 1.99 4.81; C9 -0.35 1.13 6.80; H10 -0.92 1.38 7.72; H11 0.62 0.70 7.10; N12 -1.07 0.11 6.01; C13 -2.47 0.52 5.76; H14 -2.50 1.46 5.19; H15 -2.96 -0.26 5.16; H16 -3.01 0.65 6.71; C17 -1.07 -1.18 6.72; H18 -1.59 -1.93 6.12; H19 -0.03 -1.51 6.89; H20 -1.58 -1.09 7.70; C21 3.10 -2.65 5.51; H22 3.81 -2.77 4.67; H23 3.56 -3.09 6.41; H24 2.19 -3.22 5.26; C25 2.76 -1.18 5.72; H26 2.10 -1.09 6.61; O27 2.03 -0.66 4.61; C28 4.01 -0.33 5.98; H29 4.75 -0.91 6.58; H30 4.48 -0.14 5.00; N31 3.70 0.95 6.61; C32 4.60 2.01 6.18; H33 5.66 1.82 6.44; H34 4.53 2.13 5.09; H35 4.30 2.97 6.65; C36 3.67 0.83 8.06; H37 4.67 0.57 8.48; H38 2.97 0.05 8.37; H39 3.35 1.78 8.51; Al(l) -0.73 -1.86 2.79; Al(l) 2.22 -0.56 2.85; Al(l) -0.83 0.66 1.98; Al(l) 0.62 2.60 3.15"}, "notes": ["Cu(dmap)2* is bound differently on the clean face (Cu to 4 Al and 1 Cu; O to 1 Al; N to 1 Al; O to 2 Al), so the two faces' values are of unlike states."], "doubts": ["Some of these results are doubtful; see the notes after them."], "notes_on_the_results": {"doubts": ["In rev-vdW-DF2 1 of 4 starts of Cu(dmap)2* didn't stay as they were. The lowest of those moved an atom of the surface by 1.7 Å, 0.04 eV above the given state.", "Cu(dmap)2* on the clean face is 0.27 eV higher in rev-vdW-DF2 in the lowest pose found with no bond past the usual limit."]}, "run_times": ["a search for a fragment's layers with the learned potential PET-MAD (140 atoms): 4,751 s on 16 vCPUs (AMD EPYC).", "anneals by molecular dynamics, and relaxations with a learned potential, and not DFT (139 atoms): 157 s on one shared H100.", "relaxations with a learned potential, and not DFT, 2 runs (139 to 178 atoms): 3 to 60 s each on one shared H100.", "rev-vdW-DF2 relaxation of a slab in our DFT code, 9 runs (139 to 178 atoms): 76 to 902 s each on 16 vCPUs (AMD EPYC, Intel Xeon).", "rev-vdW-DF2 single point on a slab in our DFT code, with a search for lower electronic states, 2 runs (139 atoms): 48 to 547 s each on 16 vCPUs (AMD EPYC, Intel Xeon).", "a search for a fragment's poses with the learned potential PET-MAD (178 atoms): 3,644 s on 16 vCPUs (AMD EPYC).", "a run of our DFT code that needed more memory, 3 runs (139 to 178 atoms): 265 to 531 s each on 16 vCPUs (Intel Xeon).", "rev-vdW-DF2 single point on a slab in our DFT code, with a search for lower electronic states, 3 runs (139 to 178 atoms): 211 to 827 s each on 32 vCPUs (Intel Xeon).", "r²SCAN+rVV10 single point on a slab in our DFT code, with a search for lower electronic states, 2 runs (139 to 178 atoms): 388 to 1,004 s each on 16 vCPUs (Intel Xeon).", "optB88-vdW single point on a slab in our DFT code, with a search for lower electronic states, 2 runs (139 to 178 atoms): 80 to 264 s each on 16 vCPUs (AMD EPYC, Intel Xeon).", "RPBE single point on a slab in our DFT code, with a search for lower electronic states, 2 runs (139 to 178 atoms): 92 to 186 s each on 16 vCPUs (AMD EPYC, Intel Xeon).", "rev-vdW-DF2 force constants of an adsorbate by finite differences in our DFT code, 7 runs (178 atoms): 869 to 4,119 s each on 16 vCPUs (AMD EPYC, Intel Xeon)."]}